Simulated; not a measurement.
{"formula": "RhPt6Au", "space_group": "P4/mmm", "property": "magnetocrystalline anisotropy and orbital moments", "method": {"name": "r²SCAN with spin–orbit coupling, in the projected form, by second variation, summed by tetrahedra", "program": "dft", "known_error": "On 20 ferromagnetic metals in our tests, given their measured structures and orders, it had the measured easy direction for 16 and the anisotropy constant within a factor of two for 10, but another order can reverse its sign. r²SCAN has no unique form for spins that can tilt. On 60 random magnets with small cells, in the DFT code but with smearing, older PAW data and coarser k-meshes, the spin–orbit part in its multicollinear form, which we trust less, differed from the projected form's by a median of 21%, and had the other sign for 6. In the projected form, second variation came within 10% of self-consistent runs for 56 of the 58 of those that had both."}, "notes": ["The anisotropy field is 2K/M, the magnetic hardness is √(K/μ₀M²), and the bound on the energy product is for a coercivity as large as that field.", "With so heavy an element, second variation can be a third off a self-consistent result.", "The anisotropy is for 0 K, and includes the dipolar energy. We haven't tested the orbital moments against measurements.", "An element's sites are numbered as they come in the structure.", "The remaining notes are on the crystal's structure and ground state.", "The magnetic orders were compared without spin–orbit coupling, which is strong on Rh, and can change which is lowest.", "r²SCAN can give a metal moments that are too large, or that the real one lacks, and can choose the wrong order."], "structure": {"cell": {"a": 3.953, "c": 7.9}, "sites": [["Rh", "1a", 0, 0, 0], ["Pt", "1c", 0.5, 0.5, 0], ["Pt", "1d", 0.5, 0.5, 0.5], ["Pt", "4i", 0, 0.5, 0.2428], ["Au", "1b", 0, 0, 0.5]], "relaxed_in": "r²SCAN", "starting_structure": "a calculated one from the Alexandria database"}, "values": {"anisotropy_constant_MJ_per_m3": 4.18, "anisotropy_energy_meV_per_magnetic_atom": 3.2, "easy_axis": "c", "direction_is_clear_of_the_k_point_error": true, "anisotropy_field_T": 33, "magnetic_hardness_parameter": 7.26, "bound_on_the_energy_product_kJ_per_m3": 20, "spin_magnetisation_T": 0.32, "orbital_moments_μB": {"spins along c": {"Rh": -0.016, "Pt1": 0.124, "Pt2": 0.087, "Pt3": 0.075, "Au": -0.003}, "spins along [110]": {"Rh": 0.028, "Pt1": 0.084, "Pt2": 0.079, "Pt3": 0.078, "Au": -0.002}}}, "ground_state": {"method": "r²SCAN", "program": "dft", "energy_above_hull_meV_per_atom": 25, "magnetic_order": "ferromagnetic"}, "notes_on_the_results": {"notes": ["Spin–orbit coupling is added to the collinear state by second variation. In r²SCAN the spin moments within atomic spheres are Rh 1.25, Pt1 0.41, Pt2 0.27, Pt3 0.37, Au 0.04 μB. The magnetic atoms are taken to be those of Rh.", "The easy axis is c. Spins at right angles to it, along [110], cost 3.22 meV per magnetic atom more, so K = 4.18 MJ/m³, to within about 0.11 from the k-points and how they are summed.", "In meV per magnetic atom, the energy along [110] less that along c is made of +3.21 from spin–orbit coupling in second variation with smearing, +0.02 from removing the smearing and −0.01 from the dipolar fields between the atoms (without a sample's shape). Half the change in each element's spin–orbit energy is Rh −1.11, Pt +4.75, Au +0.23. That splits what two elements cause together equally between them, and would add up to the first part if second order were exact.", "Orbital moments are means over a site's atoms, projected on orthogonalised (Löwdin) atomic orbitals, in second variation, and positive where parallel to the atom's spin.", "The dipolar part is summed over the spin density of the run without spin–orbit coupling. It leaves out each atom's field on itself, taking an atom to be all the points that lie nearest to it.", "In its projected form, r²SCAN sees the spin density only along the direction that is being tested, so a tilt of the spins away from that direction has no exchange field.", "The finest k-mesh has 11,664 points. The directions' energies are summed on it by tetrahedra, which have no smearing but converge more slowly with the k-mesh. The density, the spin and orbital moments and the elements' shares have a Gaussian smearing of 0.1 eV. The PAW data and the cutoff, of 627 eV, are the defaults of the DFT code."]}, "run_times": {"this_property": ["r²SCAN single point (8 atoms, 432 k-points, spin-polarised): 30 s on 4 vCPUs (Intel Xeon).", "NumPy and SciPy, dipolar sum over the spin density: 5 s on 4 vCPUs (Intel Xeon).", "r²SCAN single point with force-theorem magnetic anisotropy, continued from the converged state, 2 runs (8 atoms, 432 k-points, spin-polarised): 4.1 min (3,456-point k-mesh for the non-self-consistent bands) and 10 min (11,664-point k-mesh for the non-self-consistent bands) on 4 vCPUs (Intel Xeon).", "Together these used 60 vCPU-minutes."]}}